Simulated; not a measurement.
{"formula": "Sr3AgBiO6", "space_group": "R-3c", "property": "spin–orbit splittings at the band edges", "method": {"name": "r²SCAN with spin–orbit coupling", "program": "dft", "known_error": "In our tests on 11 semiconductors with no atom heavier than tellurium, r²SCAN's split-off energies were typically 5% under the measured ones (in Carrier and Wei, arXiv:cond-mat/0403409), while its gaps are usually too narrow, and its spin splittings have had only one test against measurement (Sakano et al., arXiv:1205.3005)."}, "notes": ["The bands, and so the gap, were made self-consistent with spin–orbit coupling, with no atom moved.", "The crystal has an inversion, which with time reversal keeps every level twofold, so no band's spins are split.", "Coordinates of k are in the reciprocal axes of the conventional cell.", "The remaining notes are on the crystal's structure and ground state.", "r²SCAN puts Cu's and Ag's filled d levels too high, so such a compound's gap is typically 0.8 to 1.5 eV too narrow, and can close."], "values": {"r²SCAN_gap_without_the_coupling_eV": 1.56, "r²SCAN_gap_with_the_coupling_eV": 1.53, "valence_top_at": "near k = (0, 0, 0.75)", "conduction_bottom_at": "Γ", "valence_spin_splitting_meV": 0, "valence_spin_splitting_coefficient_α_eV_Å": 0, "conduction_spin_splitting_meV": 0, "conduction_spin_splitting_coefficient_α_eV_Å": 0}, "structure": {"cell": {"a": 9.912, "c": 12.046}, "sites": [["Ag", "6a", 0, 0, 0.25], ["Sr", "18e", 0.3471, 0, 0.25], ["Bi", "6b", 0, 0, 0], ["O", "36f", 0.0297, 0.1893, 0.4013]], "relaxed_in": "r²SCAN", "starting_structure": "a guess, made by putting other elements into another crystal's structure, and relaxing or resizing it with learned potentials"}, "ground_state": {"method": "r²SCAN", "program": "dft", "energy_above_hull_meV_per_atom": 3, "magnetic_order": "none"}, "notes_on_the_results": {"notes": ["Without the coupling, neither edge is a threefold level that lies clear of the other bands, so no split-off energy is given."]}, "run_times": {"this_property": ["r²SCAN+SOC single point with band energies (22 atoms, 32 k-points, with a search for the band edges over many further k-points): 18 s on 16 vCPUs (AMD EPYC)."]}}